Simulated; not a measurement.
{"formula": "C22H20B2F8N4", "space_group": "P-1", "property": "orbital make-up of the electronic states", "method": {"name": "r²SCAN+rVV10, with Löwdin's projections of the states", "program": "our DFT code", "known_error": "In our tests on 61 crystals, our DFT code and VASP agreed within 0.05 eV on a centre and 1 point on a share nine times in ten, but another choice of orbitals often changes a share by 10 to 60% of itself, and typically moves a centre by 0.1 eV, or by 0.3 for an early metal's d and 0.7 for a metal's p."}, "notes": ["Our DFT code projects the states on free atoms' orbitals, made orthogonal by Löwdin's method, and our own script averages over energy, so counts and shares are approximate.", "A shell's centre is the mean energy of the middle 80% of its filled states, over all its element's atoms, and its marks are the means around their 10% and 90% points. Its count includes its share of the bonds, so a formally empty shell has one too.", "Energies are from the valence-band top, and states are counted down to −12 eV. A shell may have gaps between its marks, so its centre is a mean and needn't be a level. Weight in a distant band can pull a mark far out, and the centre too.", "The shares of the highest filled and the lowest empty state are means over any states that are degenerate with them. Those within 0.3 eV can differ, since a flatter band nearby can outweigh that state.", "The rest of the states lies in shells that aren't named, such as most elements' outer s, or in no orbital, as between the atoms.", "The remaining notes are on the crystal's structure and ground state.", "In a crystal of molecules, the gap in r²SCAN+rVV10 was typically 35 to 45% narrower than by G₀W₀ in our tests."], "caution": "Some of these results are doubtful; see the notes after them.", "structure": {"cell": {"a": 5.254, "b": 9.194, "c": 11.123, "alpha": 91.26, "beta": 93.42, "gamma": 105.51}, "sites": [["C", "2i", 0.0161, 0.4324, 0.1937], ["C", "2i", 0.0624, 0.2907, 0.2003], ["C", "2i", 0.1802, 0.5512, 0.8901], ["C", "2i", 0.2625, 0.2596, 0.2864], ["C", "2i", 0.2515, 0.811, 0.9539], ["C", "2i", 0.3155, 0.6734, 0.9649], ["C", "2i", 0.3532, 0.8288, 0.5749], ["C", "2i", 0.3634, 0.6792, 0.5701], ["C", "2i", 0.3882, 0.9469, 0.0323], ["C", "2i", 0.4451, 0.3658, 0.3604], ["C", "2i", 0.4568, 0.0681, 0.353], ["H", "2i", 0.1253, 0.5274, 0.2515], ["H", "2i", 0.1306, 0.0372, 0.2359], ["H", "2i", 0.1996, 0.8651, 0.525], ["H", "2i", 0.221, 0.4421, 0.8967], ["H", "2i", 0.2162, 0.5968, 0.514], ["H", "2i", 0.2416, 1.007, 0.0531], ["H", "2i", 0.4461, 0.4834, 0.3591], ["H", "2i", 0.446, 0.9492, 0.3438], ["H", "2i", 0.4644, 0.6643, 0.0339], ["H", "2i", 0.47, 0.9117, 0.1159], ["B", "2i", 0.1856, 0.2287, 0.6793], ["N", "2i", 0.0684, 0.8282, 0.8714], ["N", "2i", 0.2732, 0.1147, 0.2882], ["F", "2i", 0.036, 0.1852, 0.7801], ["F", "2i", 0.1064, 0.3448, 0.6219], ["F", "2i", 0.142, 0.104, 0.5986], ["F", "2i", 0.4551, 0.2782, 0.7176]], "relaxed_in": "r²SCAN+rVV10", "starting_structure": "a measured one from the Crystallography Open Database"}, "values": {"filled_shells": {"C 2p": {"electrons_per_atom": 2.8, "centre_eV": -4.73, "lower_mark_eV": -9.6, "upper_mark_eV": -1.1}, "H 1s": {"electrons_per_atom": 0.7, "centre_eV": -5.6, "lower_mark_eV": -10.1, "upper_mark_eV": -2.7}, "B 2p": {"electrons_per_atom": 0.8, "centre_eV": -6.01, "lower_mark_eV": -6.3, "upper_mark_eV": -5.2}, "N 2p": {"electrons_per_atom": 3.6, "centre_eV": -4.9, "lower_mark_eV": -10.4, "upper_mark_eV": -0.6}, "F 2p": {"electrons_per_atom": 5.6, "centre_eV": -3.78, "lower_mark_eV": -6.6, "upper_mark_eV": -2.2}}, "shares_within_0.3_eV_of_the_valence_band_top_percent": {"C 2p": 91, "N 2p": 6, "H 1s": 1, "the rest": 1}, "shares_within_0.3_eV_of_the_conduction_band_bottom_percent": {"C 2p": 74, "N 2p": 22, "the rest": 3}, "shares_of_the_highest_filled_state_percent": {"C 2p": 94, "N 2p": 3, "H 1s": 1, "the rest": 1}, "shares_of_the_lowest_empty_state_percent": {"C 2p": 77, "N 2p": 20, "the rest": 3}}, "ground_state": {"method": "r²SCAN+rVV10", "program": "our DFT code", "energy_above_hull_meV_per_atom": 171, "magnetic_order": "none"}, "notes_on_the_results": {"notes": ["What a shell has below the lowest energy that is counted, as in the 2s bands of N, O and F, is left out, so its count can be short. That limit may run through a band here, so the marks and centres of H 1s and N 2p may depend on it.", "The remaining notes are on the crystal's structure and ground state.", "Its volume ends 6% smaller than in the measured structure from which it began. The calculation leaves out thermal and zero-point expansion."]}, "run_times": {"this_property": ["Our DFT code, r²SCAN+rVV10 single point with density of states (56 atoms, 45 k-points, 385-point k-mesh for the density of states): 1.8 min on 16 vCPUs (AMD EPYC)."]}}